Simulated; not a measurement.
{"title": "On fluorinated bixbyite Y₂O₃(111), with 3.1 F per nm², one Y atom takes 2 HCOO in exchange for the surface's halide", "sort": "ligand exchange", "process": "A model of a step in thermal atomic layer etching. Materials and reagents are varied systematically, so this pair needn't be a known or workable etch.", "surface": "fluorinated bixbyite Y₂O₃(111), with 3.1 F per nm². The reacting atom is one of the top Y atoms, chosen for its bonds to F. It starts with 3 O and 3 F as neighbours, of which no F is terminal.", "notation": "Each energy is that of its equation's right side less the left, so it's negative where energy is released. What isn't in square brackets is a gas.", "series": [{"series": "On fluorides and fluorinated surfaces, a metal atom takes 2 HCOO in exchange for the surface's halide", "what_changes": "the surface", "here": "fluorinated bixbyite Y₂O₃(111), with 3.1 F per nm²"}, {"series": "On fluorinated bixbyite Y₂O₃(111), with 3.1 F per nm², one Y atom takes 2 of an anionic ligand in exchange for the surface's halide", "what_changes": "the ligand", "here": "HCOO"}, {"series": "On fluorinated bixbyite Y₂O₃(111), with 3.1 F per nm², one Y atom takes one HCOO after another", "what_changes": "their number", "here": 2}], "method": {"slab": "The slab was cut from the bulk crystal, with 3 trilayers, of which the lowest is held. Some of the top layer's O were each exchanged for two F, at places that were sought with the learned potential PET-MAD and ranked in r²SCAN+rVV10. Its back has the same ending, which is held too. For this record DFT relaxed all but the 43 held atoms of the slab's 126 (Y₄₈O₆₆F₁₂), in a periodic cell of 14.97 by 14.97 Å at 120° (1.94 nm²) that is 27.5 Å high.", "dft": "Plane-wave PAW DFT in our DFT code, with a cutoff of 570 eV (around which the plane waves fade out), the Γ point alone, Gaussian smearing of 0.02 eV and a dipole correction. Each gas is one molecule in a box, at the same cutoff. Structures were converged on r²SCAN+rVV10's own forces, to 0.03 eV/Å unless a doubt says otherwise, by our optimiser, in which a learned potential only chooses the next point. Each energy is then a single point with a search for lower electronic states, magnetic ones included. The values in HSE06-D3(BJ), rev-vdW-DF2, RPBE and ωB97M-V are such single points on r²SCAN+rVV10's structures, and not those methods' own minima or saddles. RPBE has no dispersion term, so can put a state that dispersion binds, as it does a large adsorbed molecule, far too high.", "search": "Each changed surface was searched with the potential PET-MAD-S 1.6, learned from r²SCAN without spin, with D3(BJ) added, in 144 to 528 relaxations from random starts, short hot dynamics, ligands placed anew and hops of anions. Only forms in which every ligand is whole and bonded to the reacting atom, and no other metal atom has moved by over 1.6 Å, were counted. Those counts include a deeper search, from new starts and with more moves of anions, for the surface with 2 HCOO on its Y atom and 2 F fewer and the surface without its Y atom and 3 F. The vacancy was also searched without the limit on moves, which found nothing over 0.1 eV below the given form. More starts were then made from these states' forms and their relatives' (with other ligands, or more or fewer, on this slab or a like one), and most were first relaxed and ranked with a second learned potential. Such a start led DFT to the given form of [the surface without its Y atom and 3 F]. This record's counts and times leave out that ranking, and the starts that weren't kept. Molecules' shapes and spins were searched with the learned potential OrbMol-v2. DFT relaxed the lowest one or few of each, and its own lowest is given. A lower form may exist."}, "known_errors": ["This sort missed our check against the temperatures at which chlorosilanes and TiCl₄ begin to etch fluoride powders, which tests only an order. Over 17 cases, the energy of an atom's whole removal from one flat face in r²SCAN+rVV10 put 28 of 38 like pairs (74%) in the measured order, where the mark was 75% and chance gives 50%. Those cases rest on seven slabs, and no other ligand or sort of surface was tested.", "A search with twice the effort and another seed led DFT to a form of one of the changed surfaces over 0.1 eV lower in 11 of 46 repeated cases (by up to 1.33 eV). Those repeats were made without any deeper search. On halides, slabs with 1.5 to 2.1 times the atoms changed 12 cases' energies by 0.076 eV on average (2.1% of their mean size), and by at most 0.22. VASP, on the same structures and where it found the same total moments, changed 26 cases' energies by 0.035 eV on average (1.3% of their mean size), and by at most 0.18. A finer k-mesh changed 24 cases' energies by 0.007 eV on average (0.2% of their mean size), and by at most 0.08.", "With two or more ligands on the atom, one search alone can miss a far lower form. ", "Molecules and crystals passed our check of the changes between like cases, against measured or tabulated enthalpies, which include the vibrations that these energies lack. r²SCAN+rVV10's mean errors, with their shares of the enthalpies' mean size, were 0.17 eV (5%) for 19 sublimations of halides, 0.10 eV (9%) for 13 gaseous dimers and adducts, 0.31 eV (33%) for 9 gas reactions that each exchange two to four F for Cl (half of it from InF₃ alone) and 0.33 eV (35%) for 4 reactions that form gaseous acetylacetonates. In the first two groups its values mostly lie above the enthalpies. On r²SCAN+rVV10's structures the four shares were 4, 8, 50 and 52% in HSE06-D3(BJ); 11, 10, 39 and 46% in rev-vdW-DF2; 43, 42, 41 and 53% in RPBE; 4, 5, 35 and 24% in ωB97M-V.", "Energies are electronic ones, extrapolated to no smearing, with no zero-point, thermal or entropy terms and no spin–orbit coupling. They hold for this slab and coverage, and the slab's size wasn't varied for this case.", "These are differences between minima. No barrier was calculated, nor any decomposition of the ligands, and each gas is the one written molecule, though some would condense or form larger ones."], "values": [{"quantity": "energy to take up the last ligand from its acid", "definition": "[the surface with 1 HCOO on its Y atom and 1 F fewer] + HCOOH → [the surface with 2 HCOO on its Y atom and 2 F fewer] + HF", "eV": {"r²SCAN+rVV10": 0.16, "HSE06-D3(BJ)": 0.1, "rev-vdW-DF2": 0.21, "RPBE": 0.56, "ωB97M-V": 0.13}, "agreement": "The 4 methods with dispersion agree on the sign, and span 0.11 eV, or 69% of r²SCAN+rVV10's value. RPBE, without dispersion, has the same sign as r²SCAN+rVV10."}, {"quantity": "energy for the atom to leave with its ligands", "definition": "[the surface with 2 HCOO on its Y atom and 2 F fewer] → [the surface without its Y atom and 3 F] + YF(HCOO)₂", "eV": {"r²SCAN+rVV10": 7.62, "HSE06-D3(BJ)": 7.47, "rev-vdW-DF2": 6.75, "RPBE": 4.47, "ωB97M-V": 7.94}, "agreement": "The 4 methods with dispersion agree on the sign, and span 1.19 eV, or 16% of r²SCAN+rVV10's value. RPBE, without dispersion, has the same sign as r²SCAN+rVV10."}, {"quantity": "energy for the atom to leave as its plain halide", "definition": "[the starting surface] → [the surface without its Y atom and 3 F] + YF₃", "eV": {"r²SCAN+rVV10": 8.57, "HSE06-D3(BJ)": 8.31, "rev-vdW-DF2": 7.67, "RPBE": 5.84, "ωB97M-V": 8.84}, "agreement": "The 4 methods with dispersion agree on the sign, and span 1.17 eV, or 14% of r²SCAN+rVV10's value. RPBE, without dispersion, has the same sign as r²SCAN+rVV10."}, {"quantity": "energy of the whole removal from this site", "definition": "[the starting surface] + 2 HCOOH → [the surface without its Y atom and 3 F] + YF(HCOO)₂ + 2 HF", "eV": {"r²SCAN+rVV10": 7.96, "HSE06-D3(BJ)": 7.7, "rev-vdW-DF2": 7.19, "RPBE": 5.59, "ωB97M-V": 8.21}, "agreement": "The 4 methods with dispersion agree on the sign, and span 1.02 eV, or 13% of r²SCAN+rVV10's value. RPBE, without dispersion, has the same sign as r²SCAN+rVV10."}], "notes": ["In the search for the surface with 1 HCOO on its Y atom and 1 F fewer, the learned potential met a form 0.31 eV below its own lowest, in which a ligand was no longer bonded to the reacting atom, and which DFT didn't calculate. That form was passed over, so the state may be metastable.", "In the search for the surface with 2 HCOO on its Y atom and 2 F fewer, the learned potential met a form 0.63 eV below its own lowest, in which a ligand was no longer bonded to the reacting atom, and which DFT didn't calculate. That form was passed over, so the state may be metastable."], "states": {"about": "All of these are r²SCAN+rVV10's, unless a key names another method. An atom's number is its place in the cell, and a bonded neighbour is any atom within about 1.3 times the sum of the covalent radii. A slab's gap and edges are those of the whole thin slab at its k-points, surface states and underside included, so they aren't the material's own. Where a molecule has no bound empty level, its LUMO is a state of its box. The dipole is the whole cell's, and is positive where its positive end is on top. Numbers differ from state to state. Positions are those of the reacting atom, its ligands and their bonded neighbours, or of the atoms around a vacancy, with the vacuum along +z.", "each": [{"state": "the starting surface", "formula": "Y₄₈O₆₆F₁₂", "bonded_neighbours_Å": {"Y102": "O86 2.19, O85 2.19, O84 2.19, F121 2.33, F123 2.33, F122 2.33"}, "bonds_that_tie_it_to_the_surface_Å": {"Y102": [2.19, 2.19, 2.19, 2.33, 2.33, 2.33]}, "bader_charges_e": {"Y102": 2.26}, "gap_eV": {"r²SCAN+rVV10": 4.25, "HSE06-D3(BJ)": 5.17}, "band_edges_from_the_vacuum_eV": {"r²SCAN+rVV10": {"highest_filled": -6.06, "lowest_empty": -1.8}, "HSE06-D3(BJ)": {"highest_filled": -6.75, "lowest_empty": -1.59}}, "dipole_e_Å": 0.07, "positions_Å": "O84 9.13 14.06 12.33; O85 7.61 10.98 12.33; O86 5.71 13.84 12.33; Y102 7.48 12.96 13.26; F121 7.43 14.99 14.40; F122 9.27 11.99 14.40; F123 5.75 11.90 14.40"}, {"state": "the surface with 1 HCOO on its Y atom and 1 F fewer", "formula": "Y₄₈CHO₆₈F₁₁", "other_starts_relaxed_by_dft_lie_higher_by_eV": [0.12], "bonded_neighbours_Å": {"Y102": "O84 2.16, O86 2.18, O85 2.18, O126 2.41, F122 2.33, F121 2.34"}, "bonds_that_tie_it_to_the_surface_Å": {"Y102": [2.16, 2.18, 2.18, 2.33, 2.34]}, "ligands'_bonds_to_metal_atoms_Å": ["HCOO: O126–Y99 2.48, O126–Y102 2.41, O126–Y109 2.85, O128–Y109 2.43"], "rise_from_its_starting_place_Å": -0.04, "bader_charges_e": {"Y102": 2.24, "O126": -1.36, "O128": -1.25, "sum over the ligands": -0.83}, "gap_eV": {"r²SCAN+rVV10": 4.19, "HSE06-D3(BJ)": 5.17}, "dipole_e_Å": 0.11}, {"state": "the surface with 2 HCOO on its Y atom and 2 F fewer", "formula": "Y₄₈C₂H₂O₇₀F₁₀", "other_starts_relaxed_by_dft_lie_higher_by_eV": [0.1, 0.16, 0.3], "bonded_neighbours_Å": {"Y102": "O86 2.16, O84 2.16, O85 2.18, O125 2.41, O131 2.41, F121 2.33"}, "bonds_that_tie_it_to_the_surface_Å": {"Y102": [2.16, 2.16, 2.18, 2.33]}, "ligands'_bonds_to_metal_atoms_Å": ["HCOO: O125–Y99 2.49, O125–Y102 2.41, O127–Y109 2.44", "HCOO: O129–Y110 2.44, O131–Y100 2.45, O131–Y102 2.41"], "rise_from_its_starting_place_Å": -0.07, "bader_charges_e": {"Y102": 2.22, "O125": -1.36, "O127": -1.25, "O129": -1.25, "O131": -1.36, "sum over the ligands": -1.66}, "gap_eV": {"r²SCAN+rVV10": 4.05, "HSE06-D3(BJ)": 5.18}, "band_edges_from_the_vacuum_eV": {"r²SCAN+rVV10": {"highest_filled": -5.98, "lowest_empty": -1.93}, "HSE06-D3(BJ)": {"highest_filled": -6.66, "lowest_empty": -1.48}}, "dipole_e_Å": 0.13, "positions_Å": "O84 9.15 14.07 12.31; O85 7.63 10.98 12.34; O86 5.69 13.82 12.35; Y99 5.64 9.81 13.17; Y100 11.14 12.94 13.17; Y102 7.50 12.99 13.19; Y109 3.78 13.14 13.58; Y110 9.17 9.66 13.58; F121 7.42 14.99 14.39; O125 6.06 11.76 14.67; C126 5.47 12.02 15.80; O127 4.43 12.66 15.88; H128 5.96 11.62 16.70; O129 9.21 10.46 15.88; C130 9.30 11.68 15.79; O131 9.29 12.31 14.65; H132 9.41 12.31 16.69"}, {"state": "HCOOH", "formula": "CH₂O₂", "bonded_neighbours_Å": {"H1": "O2 0.97"}, "bader_charges_e": {"H1": 0.59, "O4": -1.21}}, {"state": "HF", "formula": "HF", "bonded_neighbours_Å": {"H1": "F2 0.92"}, "bader_charges_e": {"H1": 0.72, "F2": -0.72}}, {"state": "the surface without its Y atom and 3 F", "formula": "Y₄₇O₆₆F₉", "other_starts_relaxed_by_dft_lie_higher_by_eV": [0.17, 0.38, 0.61], "bonded_neighbours_Å": {"O85": "Y109 2.07, Y61 2.15, Y99 2.30", "O84": "Y110 2.07, Y59 2.15, Y100 2.30", "O86": "Y108 2.07, Y60 2.15, Y101 2.31", "F121": "Y109 2.23, Y100 2.24", "F122": "Y108 2.23, Y99 2.24", "F120": "Y110 2.23, Y101 2.24", "Y110": "O84 2.07, O117 2.23, O88 2.24, O92 2.28, F120 2.23", "Y108": "O86 2.07, O119 2.23, O89 2.23, O90 2.28, F122 2.23"}, "gap_eV": {"r²SCAN+rVV10": 3.64, "HSE06-D3(BJ)": 4.48}, "dipole_e_Å": 0.29, "positions_Å": "O84 9.35 14.15 12.23; O85 7.58 10.74 12.23; O86 5.52 13.98 12.23; Y108 4.05 13.18 13.46; Y110 9.39 15.81 13.46; F120 7.50 15.48 14.60; F121 9.66 11.68 14.60; F122 5.29 11.71 14.60"}, {"state": "YF(HCOO)₂", "formula": "YC₂H₂O₄F", "bonded_neighbours_Å": {"Y1": "F2 1.97, O9 2.29, O3 2.29, O5 2.29, O7 2.29, C8 2.62, C4 2.62"}, "bader_charges_e": {"Y1": 2.3, "F2": -0.76, "O3": -1.27, "O5": -1.27, "O7": -1.27, "O9": -1.27}, "homo_lumo_gap_eV": {"r²SCAN+rVV10": 6.14, "HSE06-D3(BJ)": 7.52}, "positions_Å": "Y1 8.03 9.68 8.32; F2 9.88 9.88 8.99; O3 6.92 7.85 9.15; C4 7.08 7.25 8.04; O5 7.68 7.80 7.07; H6 6.69 6.23 7.93; O7 7.37 11.31 6.85; C8 6.68 11.85 7.76; O9 6.61 11.37 8.93; H10 6.12 12.77 7.53"}, {"state": "YF₃", "formula": "YF₃", "bonded_neighbours_Å": {"Y1": "F2 1.99, F4 1.99, F3 1.99"}, "bader_charges_e": {"Y1": 2.32, "F4": -0.77}}]}, "run_times": ["r²SCAN+rVV10 relaxation in our DFT code, with the learned potential PET-MAD choosing the steps, 13 runs (122 to 132 atoms): 54 to 207 s each on 16 vCPUs (AMD EPYC, AMD EPYC 9755, Intel Xeon).", "r²SCAN+rVV10 single point in our DFT code, with a search for lower electronic states, 13 runs (122 to 132 atoms): 121 to 353 s each on 16 vCPUs (AMD EPYC, AMD EPYC 9755, Intel Xeon, Intel Xeon 6975P-C).", "search for low forms with the learned potential PET-MAD and D3(BJ), 7 runs (122 to 132 atoms): 1,130 to 3,834 s each on 16 vCPUs (AMD EPYC, Intel Xeon).", "search for low forms with the learned potential PET-MAD and D3(BJ) (126 atoms): 2,419 s on 32 vCPUs (AMD EPYC).", "rev-vdW-DF2 single point in our DFT code, with a search for lower electronic states, 4 runs (122 to 132 atoms): 57 to 161 s each on 16 vCPUs (AMD EPYC, AMD EPYC 9755, Intel Xeon 6975P-C).", "RPBE single point in our DFT code, with a search for lower electronic states, 4 runs (122 to 132 atoms): 89 to 132 s each on 16 vCPUs (AMD EPYC 9755, Intel Xeon).", "HSE06-D3(BJ) single point in our DFT code, with a search for lower electronic states (126 atoms): 28 s on one H200.", "ωB97M-V single point in our DFT code, with a search for lower electronic states (126 atoms): 46 s on one H200.", "HSE06-D3(BJ) single point in our DFT code, with a search for lower electronic states, 3 runs (122 to 132 atoms): 22 to 26 s each on one H100.", "ωB97M-V single point in our DFT code, with a search for lower electronic states, 3 runs (122 to 132 atoms): 58 to 64 s each on one H100.", "search for a molecule's low forms with the learned potential OrbMol-v2, 4 runs (2 to 10 atoms): 11 to 25 s each on 8 vCPUs (AMD EPYC, Intel Xeon).", "r²SCAN+rVV10 relaxation of a molecule in our DFT code, with the learned potential OrbMol-v2 choosing the steps, 4 runs (2 to 10 atoms): 12 to 54 s each on 16 vCPUs (AMD EPYC, Intel Xeon).", "r²SCAN+rVV10 single point of a molecule in our DFT code, with a search for lower electronic states, 4 runs (2 to 10 atoms): 32 to 88 s each on 8 vCPUs (AMD EPYC).", "rev-vdW-DF2 single point of a molecule in our DFT code, with a search for lower electronic states, 4 runs (2 to 10 atoms): 18 to 49 s each on 8 vCPUs (AMD EPYC).", "RPBE single point of a molecule in our DFT code, with a search for lower electronic states, 4 runs (2 to 10 atoms): 9 to 33 s each on 8 vCPUs (AMD EPYC).", "HSE06-D3(BJ) single point of a molecule in our DFT code, with a search for lower electronic states, 3 runs (2 to 5 atoms): 19 to 28 s each on 8 vCPUs (AMD EPYC).", "ωB97M-V single point of a molecule in our DFT code, with a search for lower electronic states, 3 runs (2 to 5 atoms): 66 to 103 s each on 8 vCPUs (AMD EPYC).", "HSE06-D3(BJ) single point of a molecule in our DFT code, with a search for lower electronic states (10 atoms): 10 s on one H100.", "ωB97M-V single point of a molecule in our DFT code, with a search for lower electronic states (10 atoms): 18 s on one H100."]}